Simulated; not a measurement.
{"formula": "HoGaO3", "space_group": "Pnma", "property": "large polarons", "method": {"name": "r²SCAN, by Fröhlich's model and Feynman's solution of it, from the band masses, the Born charges and the vibrations at Γ", "program": "our DFT code", "known_error": "In our tests on six simple semiconductors and halides, the electrons' coupling lay within 20% of the value that follows from measurements in five (listed by Devreese, arXiv:cond-mat/0004497) and was half of it in CuCl (whose measured phonon we took from memory), and holes, edges of d or f bands and compounds of Pb, Bi or Po weren't tested; none of those tests used our PAW files with 4f in the core."}, "notes": ["With 4f held in the core, the band edges are those of the other electrons, and the real crystal may have a 4f level between them.", "Masses are in electron masses, at the polar phonons' energy from each band edge, and α is the Fröhlich coupling. The model leaves out short-range forces, which can trap a carrier whatever its α.", "Here k is in the reciprocal vectors of the cell that is given.", "The remaining notes are on the crystal's structure and ground state.", "Ho is calculated as trivalent, with its 4f electrons held in the core, so their moment and levels are left out. Its PAW file is pslibrary's, regenerated with an added f projector that was set by agreement with VASP.", "The gap in r²SCAN is usually too narrow, but the 4f levels that are left out, above all Pr's and Tb's, can really lie inside a wide gap, and make the real one narrower still."], "caution": "The crystal's structure or ground state is in some doubt; see the notes after the results.", "structure": {"cell": {"a": 5.524, "b": 7.515, "c": 5.221}, "sites": [["Ho", "4c", 0.0694, 0.25, 0.4807], ["Ga", "4a", 0, 0, 0], ["O", "4c", 0.4635, 0.25, 0.6096], ["O", "8d", 0.1958, 0.556, 0.6939]], "relaxed_in": "r²SCAN", "starting_structure": "a calculated one from the Materials Project"}, "values": {"electron_frohlich_coupling": 1.71, "electron_polaron_binding_meV": 125, "electron_polaron_mass_m_e": 0.62, "hole_frohlich_coupling": 4.29, "hole_polaron_binding_meV": 329, "hole_polaron_mass_m_e": null, "mean_longitudinal_polar_phonon_meV": 72}, "ground_state": {"method": "r²SCAN", "program": "our DFT code", "energy_above_hull_meV_per_atom": 27, "magnetic_order_without_4f_moments": "none"}, "notes_on_the_results": {"notes": ["ε∞ is 4.18 and ε₀ is 18.4, and 1/ε∞ − 1/ε₀, as a mean over directions, is 0.185. The longitudinal polar modes that screen most lie between 52 and 82 meV.", "Electrons, at Γ: the conductivity mass is 0.45, and α uses ⟨√m⟩² = 0.44. Summed over the polar modes, α is 1.71, and with a mean phonon of 72 meV the length √(ħ/2mω) is 11.0 Å. The polaron is bound by 125 meV, and its mass is 0.62.", "Holes, at Γ: the conductivity mass is 3.3, and α uses ⟨√m⟩² = 2.8. Summed over the polar modes, α is 4.29, and with a mean phonon of 72 meV the length √(ħ/2mω) is 4.3 Å. The polaron is bound by 329 meV, and its mass is 12. With the band's anisotropy, the coupling adds to the polaron's mass, to first order, as α = 5.47 would in a round band. By direction and band, the masses run from about 0.49 to 5.9 or more, so one mass stands for them only roughly. So heavy a carrier, with so short a length, may really be a small polaron, which this model doesn't describe. The band is no ellipsoid, and by a rough estimate its warping could change the polaron's mass by over a fifth. So the polaron's mass counts as no value. Another valley at a point near k = (0.42, 0, 0.41), 0.07 eV further from the gap, is left out.", "Each band within 0.12 eV of an edge is calculated out to 0.4 Å⁻¹ from it, and interpolated smoothly between the calculated directions. The conductivity mass is from the carriers' mean squared speed in those bands, by Boltzmann's weights. Their kT is set to two fifths of the phonons' energy, so that a parabolic band's current would be carried at that energy.", "For the coupling and the range of masses, a band is taken as a parabola in each direction, which understates α and the polaron's mass where it flattens further out. Where it doesn't reach the phonons' energy, the parabola is fitted where it comes nearest to that, and is rough. In the coupling, a split-off band counts by its Boltzmann factor at 300 K, or is left out if it's over 0.04 eV away and flat in some direction. A polaron's mass is the conductivity mass times the factor that Feynman's whole solution gives for the ellipsoid that best fits its band.", "The remaining notes are on the crystal's structure and ground state.", "Learned potentials relaxed some other structures of this formula and put them higher, and DFT didn't calculate them, so one may still be lower."]}, "run_times": {"this_property": ["Our DFT code, r²SCAN DFPT Γ-point phonons, permittivity and Born charges with their ground state (20 atoms, 54 k-points, 96-point k-mesh for the field's response in a reduced basis): 16 min on 4 vCPUs (AMD EPYC 9R45).", "Our DFT code, r²SCAN single point with band energies (20 atoms, 54 k-points, bands at 56 k-points): 11 s on 16 vCPUs (Intel Xeon).", "Our DFT code, r²SCAN single point with band energies, 3 runs (20 atoms, 54 k-points): from 13 s (bands at 14 k-points) to 16 s (bands at 24 k-points) on 4 vCPUs (Intel Xeon), summing to 43 s.", "Together these used 69 vCPU-minutes."]}}